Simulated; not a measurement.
{"formula": "CaVSbO6", "space_group": "P-31c", "property": "refractive index and optical absorption", "method": {"name": "r²SCAN by independent particles, moved to HSE06's gap, without excitons, local fields, phonons or spin–orbit coupling", "program": "dft", "known_error": "In our tests on 54 crystals with direct gaps over 1.2 eV, it missed the refractive index measured below the gap by 3% on average, while Abbe numbers were about a quarter too high, and absorption near the edge was often only half the measured."}, "notes": ["If p, d or f levels of Sb form a band edge, spin–orbit coupling mixes them, which can brighten a weak or forbidden transition, though not one that parity forbids.", "The onsets share the error of HSE06's gap. In our tests on 25 oxides of early transition metals to which it gave 2 to 4 eV, HSE06 missed the measured gap, mostly an edge of absorption, by 0.4 eV on average, and was usually too wide.", "The remaining notes are on the crystal's structure and ground state.", "In our tests on thirteen oxides of pentavalent V, the gap in r²SCAN was from 13% narrower than the measured one to 30% wider, and more often wider."], "structure": {"cell": {"a": 5.121, "c": 9.995}, "sites": [["Ca", "2b", 0, 0, 0], ["V", "2c", "1/3", "2/3", 0.25], ["Sb", "2d", "2/3", "1/3", 0.25], ["O", "12i", 0.0143, 0.3825, 0.1435]], "relaxed_in": "r²SCAN", "starting_structure": "a calculated one from the Alexandria database"}, "values": {"refractive_index_at_long_wavelengths": 2.16, "electronic_permittivity": 4.66, "refractive_index_at_589_nm": 2.28, "refractive_index_at_589_nm_by_polarisation": {"across c": 2.34, "along c": 2.16}, "birefringence_at_long_wavelengths": 0.158, "birefringence_at_589_nm": 0.18, "abbe_number": 12, "onset_of_direct_absorption_at_1_per_μm_eV": 3.37, "onset_above_band_gap_eV": 0.2, "onset_of_direct_absorption_at_10_per_μm_eV": 3.56, "direct_absorption_at_589_nm_per_μm": 0, "efficiency_of_an_ideal_solar_cell_0.5_μm_thick_by_direct_absorption_percent": 1.8}, "ground_state": {"method": "r²SCAN", "program": "dft", "energy_above_hull_meV_per_atom": 87, "magnetic_order": "none"}, "notes_on_the_results": {"notes": ["Every transition is moved up by 1.12 eV, which makes the least direct gap 3.24 eV, as in HSE06. The band gap in HSE06 is 3.18 eV, and without phonons nothing is absorbed between the two.", "The transition across r²SCAN's least direct gap, at Γ, is forbidden or nearly so: its Kane energy 2|p|²/m is under 0.01 eV. The first transition at that point whose mean Kane energy is 1 eV or more lies 0.62 eV higher.", "The polarisations' onsets lie close together: their spread, from where one reaches 1 per μm to where all do, is 0.02 eV.", "Up to 10 eV, the mean ε₂, smoothed by 0.1 eV, has peaks of 7.1 at 4.0 eV, 6.0 at 7.5 eV, 4.2 at 8.7 eV and 2.0 at 9.8 eV.", "Sunlight (AM1.5G) offers 1.1 mA/cm² above the band gap of 3.18 eV, of which a film 500 nm thick on a mirror, with no reflection at its front, absorbs 0.7 by direct transitions. With only the radiative loss of a perfect absorber with that gap, a film's efficiency would be 1.8%."]}, "run_times": {"this_property": ["HSE06 single point with band energies (18 atoms, 48 k-points, bands at 4 k-points): 38 s on 16 vCPUs (AMD EPYC).", "r²SCAN single point with independent-particle optics (18 atoms, 75 k-points, 145 bands, k·p interpolation between the k-points): 51 s on 4 vCPUs (AMD EPYC).", "r²SCAN single point with independent-particle optics (18 atoms, 75 k-points, 1 k-point for the optics, 46 empty bands): 12 s on 4 vCPUs (AMD EPYC).", "Together these used 14 vCPU-minutes."]}}